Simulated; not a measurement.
{"formula": "Mg4RhPd3", "space_group": "R-3m", "property": "optical response and colour of a metal", "method": {"name": "r²SCAN", "program": "dft", "known_error": "In our tests on 21 metals, its reflectance near 633 nm missed the measured one by 4 percentage points in the median, but by 19 to 28 in copper, TiN and AuAl₂, and in an earlier test by 38 in VN."}, "notes": ["The spectrum is that of independent particles, without local fields or spin–orbit coupling. The free electrons' damping isn't calculated, but taken as 0.1 eV. The transitions between bands are smeared by 0.1 eV, and their lifetimes, which would smooth peaks and dips, are left out.", "A reflectance is a flat surface's at normal incidence, and the colour is that of its mirror reflection in daylight. They and ε are means over polarisations. The film is free-standing and has that mean ε, and the sunlight is AM1.5G. The sphere is far smaller than the wavelength, and a value for a range is a mean over photon energy.", "The lowest plasmon is taken as the first energy at which ε₁ rises through zero with an ε₂ under 2, or under 5 if that zero is sharp. The strongest peak of energy loss can lie far higher. Over 8 eV ε₁ often grazes zero, so the plasmon can be many eV wide, and another zero could have counted. Its energy hasn't been tested against measurement."], "values": {"unscreened_plasma_energy_of_free_electrons_eV": 5.35, "polarisation_of_plasmon_and_onset": "none, as they are those of the mean ε", "lowest_plasmon_eV": 15.14, "interband_onset_eV": null, "reflectance_percent": {"450 nm": 57, "550 nm": 59, "633 nm": 62, "650 nm": 63}, "permittivity_at_633_nm": {"ε1": -8.2, "ε2": 15}, "interband_ε2": {"0.5 eV": 64, "0.75 eV": 40, "1 eV": 28, "1.25 eV": 23, "1.5 eV": 20, "2 eV": 14, "3 eV": 7.6, "5 eV": 4.4}, "plasmonic_quality_−ε1/ε2_at_633_nm": 0.54, "colour_CIELAB": {"L*": 82, "a*": 2, "b*": 3, "C*": 3}, "sunlight_absorbed_by_an_opaque_piece_percent": 33, "daylight_through_a_10_nm_film_percent": 31, "width_of_hyperbolic_range_eV": 0.0, "absorption_of_a_small_sphere_in_water_um2_per_um3": {"400 to 700 nm": 23, "700 to 1350 nm": 5.2}, "mean_interband_ε2_from_800_to_2500_nm": 32}, "structure": {"cell": {"a": 4.429, "c": 21.656}, "sites": [["Mg", "6c", 0, 0, 0.1235], ["Mg", "6c", 0, 0, 0.3736], ["Rh", "3a", 0, 0, 0], ["Pd", "3b", 0, 0, 0.5], ["Pd", "6c", 0, 0, 0.2493]], "relaxed_in": "r²SCAN", "starting_structure": "a calculated one from the Alexandria database"}, "ground_state": {"method": "r²SCAN", "program": "dft", "energy_above_hull_meV_per_atom": 2, "magnetic_order": "none"}, "notes_on_the_results": {"notes": ["The free electrons' plasma energy is 5.35 eV (5.3 across c and 5.4 along c). The mean ε₁ first rises through zero at 6.77 eV, but with an ε₂ of 2.2 that is too damped to count as a plasmon. With such a loss a zero counts only if its width is under a fifth of its energy, and this one's width is 3.46 eV. The lowest zero that is sharp, or has little loss, is the plasmon at 15.14 eV.", "The mean ε₂ of the transitions between bands is already over 1 at 0.3 eV, the lowest energy that is looked at, so no onset is given. A clear window, in which it stays under 1 just above the plasmon, is looked for only where the plasmon lies under 5 eV.", "At 633 nm, depending on the polarisation, it reflects 62% across c and 64% along c, a contrast of 2 points.", "The absorption of a small sphere of it in water has no strong, clear peak between 0.5 and 5 eV, but rises to 110 μm² per μm³ by 5 eV. The sphere's plasmon needs ε₁ near −3.5 and a small ε₂.", "From 6.72 eV to 6.78 eV, ε₁ is negative for one polarisation and positive for another. But to count as hyperbolic it has to be larger in size than ε₂ in both, and no such range is 0.05 eV wide. Within that stretch it comes nearest at 6.75 eV, where ε is −0.05 + 2.2i across c and 0.05 + 2.2i along c."]}, "run_times": {"this_property": ["r²SCAN single point with independent-particle optics (8 atoms, 500 k-points, 58 empty bands, k·p interpolation between the k-points): 54 min on 4 vCPUs (AMD EPYC)."]}}